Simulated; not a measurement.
{"formula": "CuMgInTe3", "space_group": "Cm", "property": "Seebeck coefficient against doping and temperature", "of": {"carriers": "electrons"}, "method": {"name": "Boltzmann equation at a constant relaxation time, on HSE06's bands with spin–orbit coupling, as our own script fitted them to its levels and r²SCAN's", "program": "The DFT code and BoltzTraP2 26.3.1", "known_error": "In our tests on 16 doped crystals with gaps under 1 eV in r²SCAN, it missed 66 measured coefficients by 20 μV/K in the median, and nine in ten by under 70."}, "notes": ["BoltzTraP2 interpolated the bands from 484 k-points that symmetry leaves distinct, and misses further points near the edges by about 1 meV.", "Each mass is that of one parabolic band with as many electrons and the same conductivity or Seebeck coefficient.", "The values without an axis are for grains of all orientations side by side. In so low a symmetry the axes are the conductivity's principal ones, which are found anew at each doping and temperature.", "While one sign of carrier conducts, the coefficient depends on how the relaxation time changes with energy, and not on its length. The second set of values has scattering in proportion to the density of states, which in doped crystals missed measurements by more, nearly always falling short, and sometimes had the wrong sign.", "Doping only moves the Fermi level in the static crystal's bands, which is crude at 10²¹ per cm³. Phonon drag and polarons are left out, and whether the crystal can be so doped or so heated isn't calculated.", "The remaining notes are on the crystal's structure and ground state.", "r²SCAN+rVV10 puts Cu's and Ag's filled d levels too high, so such a compound's gap is typically 0.6 to 1.1 eV too narrow, and can close.", "With spin–orbit coupling a gap in r²SCAN+rVV10 is usually too narrow, so it needn't be nearer the real one than the gap without."], "caution": "Some of these results are doubtful; see the notes after them.", "values": {"net_doping_per_cm3": [1e+18, 1e+19, 1e+20, 1e+21], "seebeck_coefficient_microvolt_per_K": {"300 K": [-248, -114, -69, null], "600 K": [-402, -234, -127, null], "900 K": [-511, -324, -176, null]}, "seebeck_coefficient_with_scattering_by_density_of_states_microvolt_per_K": {"300 K": [-184, -25, -13, null], "600 K": [-279, -99, -14, null], "900 K": [-360, -171, -39, null]}, "seebeck_coefficient_by_axis_microvolt_per_K": {"best conducting": {"300 K": [-252, -123, -78, null], "600 K": [-422, -255, -143, null], "900 K": [-536, -348, -194, null]}, "second": {"300 K": [-246, -110, -63, null], "600 K": [-393, -224, -116, null], "900 K": [-496, -309, -160, null]}, "third": {"300 K": [-244, -105, -58, null], "600 K": [-383, -213, -107, null], "900 K": [-485, -298, -155, null]}}, "conductivity_over_relaxation_time_1e18_per_ohm_m_s": {"300 K": [0.19, 1.6, 10, null], "600 K": [0.15, 1.3, 9.7, null], "900 K": [0.11, 1.1, 8.7, null]}, "conductivity_over_relaxation_time_by_axis_1e18_per_ohm_m_s": {"best conducting": {"300 K": [0.21, 1.9, 14, null], "600 K": [0.17, 1.6, 14, null], "900 K": [0.15, 1.4, 13, null]}, "second": {"300 K": [0.2, 1.6, 9.6, null], "600 K": [0.14, 1.3, 8.7, null], "900 K": [0.1, 0.99, 7.6, null]}, "third": {"300 K": [0.17, 1.4, 7.2, null], "600 K": [0.12, 1.1, 6.5, null], "900 K": [0.082, 0.77, 5.6, null]}}, "undoped_seebeck_coefficient_microvolt_per_K": {"600 K": -587, "900 K": -355}, "undoped_seebeck_coefficient_with_scattering_by_density_of_states_microvolt_per_K": {"600 K": -990, "900 K": -647}, "undoped_seebeck_coefficient_by_axis_microvolt_per_K": {"best conducting": {"600 K": -425, "900 K": -290}, "second": {"600 K": -635, "900 K": -368}, "third": {"600 K": -806, "900 K": -474}}, "undoped_conductivity_over_relaxation_time_1e18_per_ohm_m_s": {"600 K": 1.7e-05, "900 K": 0.002}, "undoped_conductivity_over_relaxation_time_by_axis_1e18_per_ohm_m_s": {"best conducting": {"600 K": 2.2e-05, "900 K": 0.0028}, "second": {"600 K": 1.6e-05, "900 K": 0.0018}, "third": {"600 K": 1.2e-05, "900 K": 0.0014}}, "undoped_carriers_of_each_sign_per_cm3": {"600 K": 87000000000000.0, "900 K": 1.3e+16}, "fermi_level_above_the_conduction_band_bottom_eV": {"300 K": [0.0, 0.1, 0.25, null], "600 K": [-0.09, 0.05, 0.23, null], "900 K": [-0.22, -0.03, 0.18, null]}, "conductivity_mass_in_electron_masses": {"300 K": [0.15, 0.17, 0.27, null], "600 K": [0.19, 0.21, 0.29, null], "900 K": [0.25, 0.26, 0.32, null]}, "seebeck_mass_in_electron_masses": {"300 K": [0.14, 0.2, 0.51, null], "600 K": [0.24, 0.3, 0.52, null], "900 K": [0.38, 0.41, 0.56, null]}, "highest_power_factor_over_relaxation_time_1e10_W_per_m_K2_s": {"300 K": 4.9, "600 K": 16, "900 K": 30}, "doping_at_that_power_factor_per_cm3": {"300 K": 1e+20, "600 K": 2e+20, "900 K": 3e+20}, "seebeck_coefficient_at_that_power_factor_microvolt_per_K": {"300 K": -62, "600 K": -101, "900 K": -123}, "with_a_coefficient_of_at_least_100_microvolt_per_K": {"highest_power_factor_over_relaxation_time_1e10_W_per_m_K2_s": {"300 K": 3.2}, "doping_at_that_power_factor_per_cm3": {"300 K": 2e+19}, "seebeck_coefficient_at_that_power_factor_microvolt_per_K": {"300 K": -100}}, "gap_of_these_bands_eV": 1.24}, "structure": {"cell": {"a": 14.748, "b": 4.443, "c": 6.277, "beta": 115.18}, "sites": [["Cu", "2a", 0, 0, 0], ["Mg", "2a", 0.3384, 0, 0.3245], ["In", "2a", 0.6631, 0, 0.6373], ["Te", "2a", 0.1572, 0, 0.9131], ["Te", "2a", 0.4985, 0, 0.2042], ["Te", "2a", 0.8448, 0, 0.5957]], "relaxed_in": "r²SCAN+rVV10", "starting_structure": "a calculated one, made by putting other elements into a structure from the Materials Project or the Crystallography Open Database and relaxing it with the learned potential PET-OMat"}, "ground_state": {"method": "r²SCAN+rVV10", "program": "dft", "energy_above_hull_meV_per_atom": 27, "magnetic_order": "none"}, "notes_on_the_results": {"notes": ["The bands are r²SCAN's, corrected by a fit to HSE06's own levels at 43 k-points. Near the edges the fit misses a point that is left out of it by about 4 meV, on average.", "The bands have a gap of 1.24 eV, against a gap of 0.77 eV in r²SCAN with spin–orbit coupling.", "Within 0.3 eV of their bottom, the conduction bands have minima at Γ (one valley), at a point near k = (1.33, 0, −0.35) (2 valleys, with one spin, 0.14 eV higher) and at a point near k = (0.64, 0, 0.35) (2 valleys, with one spin, 0.17 eV higher). Here k is in the reciprocal axes of the conventional cell. Valleys with a barrier of under 15 meV between them count as one. Where the coupling parts the spins, a valley that is named for a point may lie beside it.", "The undoped values hang on the gap, and the coefficient above all on the assumption that electrons and holes have the same relaxation time. At 600 and 900 K they hold only for a perfect crystal, since a real one's defects can outnumber so few carriers. At 600 K the coefficient can be tens of μV/K off, since the sums count no state over 18 kT from the Fermi level. At 300 K the gap is too wide for the sums to give them.", "A null Seebeck coefficient at one doping is where the Fermi level would lie over 0.5 eV beyond the gap, which wasn't calculated.", "The highest power factor is sought among the dopings of 10¹⁷ to 10²¹ per cm³ that give the coefficient the carriers' own sign, and leave the Fermi level within 0.5 eV of the gap. At 300 K its coefficient is under 100 μV/K in size, so the carriers' own conduction of heat would leave a poor thermoelectric."]}, "run_times": {"this_property": ["r²SCAN single point, 2 runs (6 atoms): 12 s (48 k-points) and 22 s (192 k-points) on 4 vCPUs (AMD EPYC).", "r²SCAN single point with band energies, 2 runs (6 atoms, 135 k-points): 18 s (bands at 22 k-points) and 35 s (bands at 164 k-points) on 4 vCPUs (AMD EPYC).", "r²SCAN+SOC single point with band energies, 9 runs (6 atoms, 120 k-points): from 12 s (bands at 13 k-points) to 55 s (bands at 122 k-points) on 16 vCPUs (AMD EPYC), summing to 4.6 min.", "Gaussian-process model of a hybrid's correction to the bands, 3 runs: 2 to 3 s each on 4 vCPUs (AMD EPYC), summing to 7 s.", "HSE06+SOC single point with band energies, 2 runs (6 atoms, 30 k-points, light settings): 2.1 min (bands at 13 k-points) and 2.3 min (bands at 18 k-points) on 16 vCPUs (AMD EPYC).", "BoltzTraP2, band interpolation and Boltzmann transport (6 atoms, 10 bands, 484 irreducible k-points): 17 s on 4 vCPUs (AMD EPYC).", "BoltzTraP2, band interpolation and search for valleys (6 atoms, 10 bands, 484 irreducible k-points): 14 s on 4 vCPUs (AMD EPYC).", "Together these used 2.5 vCPU-hours."]}}